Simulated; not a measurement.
{"formula": "Sn2O3", "space_group": "C2/m", "property": "Seebeck coefficient against doping and temperature", "of": {"carriers": "holes"}, "method": {"name": "Boltzmann equation at a constant relaxation time, on r²SCAN's bands with spin–orbit coupling and without rVV10", "program": "The DFT code and BoltzTraP2 26.3.1", "known_error": "In our only tests with gaps over 1 eV in r²SCAN, on three oxides and TiCoSb, whose gaps reach 2.2 eV, it fell short of all 14 measured coefficients, typically by a third."}, "notes": ["BoltzTraP2 interpolated the bands from 588 k-points that symmetry leaves distinct, and misses further points near the edges by about 1 meV.", "Each mass is that of one parabolic band with as many holes and the same conductivity or Seebeck coefficient.", "The values without an axis are for grains of all orientations side by side. In so low a symmetry the axes are the conductivity's principal ones, which are found anew at each doping and temperature.", "While one sign of carrier conducts, the coefficient depends on how the relaxation time changes with energy, and not on its length. The second set of values has scattering in proportion to the density of states, which in doped crystals missed measurements by more, nearly always falling short, and sometimes had the wrong sign.", "The highest power factor is sought among the dopings of 10¹⁷ to 10²¹ per cm³ that give the coefficient the carriers' own sign, and leave the Fermi level within 0.5 eV of the gap.", "Doping only moves the Fermi level in the static crystal's bands, which is crude at 10²¹ per cm³. Phonon drag and polarons are left out, and whether the crystal can be so doped or so heated isn't calculated.", "The remaining notes are on the crystal's structure and ground state.", "The gap in r²SCAN+rVV10 is typically 20 to 30% too narrow, by our tests."], "caution": "Some of these results are doubtful; see the notes after them.", "values": {"net_doping_per_cm3": [1e+18, 1e+19, 1e+20, 1e+21], "seebeck_coefficient_microvolt_per_K": {"300 K": [639, 441, 246, 73], "600 K": [709, 511, 313, 123], "900 K": [744, 546, 348, 152]}, "seebeck_coefficient_with_scattering_by_density_of_states_microvolt_per_K": {"300 K": [607, 410, 217, 55], "600 K": [682, 484, 287, 100], "900 K": [715, 523, 326, 134]}, "seebeck_coefficient_by_axis_microvolt_per_K": {"best conducting": {"300 K": [643, 445, 249, 78], "600 K": [716, 518, 320, 132], "900 K": [752, 554, 356, 161]}, "second": {"300 K": [634, 435, 239, 62], "600 K": [693, 495, 296, 100], "900 K": [720, 523, 324, 124]}, "third": {"300 K": [632, 434, 238, 84], "600 K": [721, 523, 326, 148], "900 K": [763, 570, 373, 181]}}, "conductivity_over_relaxation_time_1e18_per_ohm_m_s": {"300 K": [0.027, 0.27, 2.7, 24], "600 K": [0.024, 0.24, 2.4, 22], "900 K": [0.022, 0.22, 2.2, 20]}, "conductivity_over_relaxation_time_by_axis_1e18_per_ohm_m_s": {"best conducting": {"300 K": [0.05, 0.5, 5.0, 47], "600 K": [0.048, 0.48, 4.7, 45], "900 K": [0.044, 0.44, 4.4, 42]}, "second": {"300 K": [0.028, 0.28, 2.7, 22], "600 K": [0.023, 0.23, 2.3, 19], "900 K": [0.019, 0.19, 1.8, 15]}, "third": {"300 K": [0.003, 0.03, 0.29, 2.5], "600 K": [0.0027, 0.027, 0.27, 2.6], "900 K": [0.0027, 0.027, 0.27, 2.7]}}, "undoped_seebeck_coefficient_microvolt_per_K": {"900 K": -433}, "undoped_seebeck_coefficient_with_scattering_by_density_of_states_microvolt_per_K": {"900 K": -836}, "undoped_seebeck_coefficient_by_axis_microvolt_per_K": {"best conducting": {"900 K": -143}, "second": {"900 K": -546}, "third": {"900 K": -773}}, "undoped_conductivity_over_relaxation_time_1e18_per_ohm_m_s": {"900 K": 0.00096}, "undoped_conductivity_over_relaxation_time_by_axis_1e18_per_ohm_m_s": {"best conducting": {"900 K": 0.0012}, "second": {"900 K": 0.00087}, "third": {"900 K": 0.00077}}, "undoped_carriers_of_each_sign_per_cm3": {"900 K": 1.1e+16}, "fermi_level_below_the_valence_band_top_eV": {"300 K": [-0.13, -0.07, -0.01, 0.1], "600 K": [-0.32, -0.2, -0.07, 0.09], "900 K": [-0.52, -0.34, -0.15, 0.06]}, "conductivity_mass_in_electron_masses": {"300 K": [1.0, 1.0, 1.1, 1.2], "600 K": [1.2, 1.2, 1.2, 1.3], "900 K": [1.3, 1.3, 1.3, 1.4]}, "seebeck_mass_in_electron_masses": {"300 K": [3.1, 3.1, 3.0, 2.5], "600 K": [2.7, 2.7, 2.6, 2.3], "900 K": [2.3, 2.3, 2.3, 2.1]}, "highest_power_factor_over_relaxation_time_1e10_W_per_m_K2_s": {"300 K": 19, "600 K": 37, "900 K": 48}, "doping_at_that_power_factor_per_cm3": {"300 K": 3e+20, "600 K": 5e+20, "900 K": 7e+20}, "seebeck_coefficient_at_that_power_factor_microvolt_per_K": {"300 K": 162, "600 K": 172, "900 K": 181}, "gap_of_these_bands_eV": 1.54}, "structure": {"cell": {"a": 14.534, "b": 3.213, "c": 7.874, "beta": 121.63}, "sites": [["Sn", "4i", 0.1198, 0, 0.359], ["Sn", "4i", 0.3504, 0, 0.1784], ["O", "4i", 0.1342, 0, 0.6418], ["O", "4i", 0.1802, 0, 0.0165], ["O", "4i", 0.4898, 0, 0.7292]], "relaxed_in": "r²SCAN+rVV10", "starting_structure": "a calculated one from the Alexandria database"}, "ground_state": {"method": "r²SCAN+rVV10", "program": "dft", "energy_above_hull_meV_per_atom": 122, "magnetic_order": "none"}, "notes_on_the_results": {"notes": ["The bands have a gap of 1.54 eV, against a gap of 1.55 eV without spin–orbit coupling.", "Within 0.3 eV of their top, the valence bands have maxima at a point near k = (0.87, 0.39, −0.5) (2 valleys). Here k is in the reciprocal axes of the conventional cell. Valleys with a barrier of under 15 meV between them count as one.", "The undoped values hang on the gap, and the coefficient above all on the assumption that electrons and holes have the same relaxation time. At 900 K they hold only for a perfect crystal, since a real one's defects can outnumber so few carriers. At 900 K the coefficient can be tens of μV/K off, since the sums count no state over 18 kT from the Fermi level. At 300 and 600 K the gap is too wide for the sums to give them.", "The remaining notes are on the crystal's structure and ground state.", "Another structure of this formula, one from OQMD in space group R-3, lies 37 meV per atom below the crystal."]}, "run_times": {"this_property": ["r²SCAN single point, 2 runs (10 atoms): 8 s (81 k-points) and 11 s (225 k-points) on 4 vCPUs (AMD EPYC).", "r²SCAN single point with band energies (10 atoms, 81 k-points, bands at 132 k-points): 6 s on 16 vCPUs (AMD EPYC).", "r²SCAN single point with band energies, 2 runs (10 atoms, 81 k-points): 8 s (bands at 15 k-points) and 11 s (bands at 34 k-points) on 4 vCPUs (AMD EPYC).", "r²SCAN+SOC single point with band energies, 3 runs (10 atoms, 81 k-points): from 14 s (bands at 64 k-points) to 41 s (bands at 294 k-points) on 16 vCPUs (AMD EPYC), summing to 91 s.", "BoltzTraP2, band interpolation and Boltzmann transport (10 atoms, 4 bands, 588 irreducible k-points): 6 s on 4 vCPUs (AMD EPYC).", "BoltzTraP2, band interpolation and search for valleys (10 atoms, 4 bands, 588 irreducible k-points): 4 s on 4 vCPUs (AMD EPYC).", "Together these used 29 vCPU-minutes."]}}